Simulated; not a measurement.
{"formula": "GaSeBr", "space_group": "Pmn2_1", "property": "effective masses", "method": {"name": "r²SCAN+rVV10 without spin–orbit coupling or phonons, as the bare bands' conductivity masses, averaged over each edge's carriers at 300 K", "program": "Our DFT code and BoltzTraP2 26.3.1", "known_error": "In our tests against HSE06 with spin–orbit coupling, r²SCAN's mean masses were 8% off for the electrons of 12 semiconductors and 13% off for the holes of nine, which were mostly too light."}, "notes": ["The layers lie in the ac plane.", "A carrier's mass is the harmonic mean over directions.", "The distance to the next band is the least at one k-point, among the states within 0.1 eV of the edge.", "Values are capped at 50 mₑ. A heavier mass is only rough, and the interpolation's noise can make it far too light.", "The remaining notes are on the crystal's structure and ground state.", "The gap in r²SCAN+rVV10 is typically 20 to 30% too narrow, by our tests."], "values": {"electron_mass_mₑ": 0.31, "electron_masses_by_direction_mₑ": {"along a": 0.21, "along c": 0.38, "along b": 0.45}, "electron_mass_within_layers_mₑ": 0.27, "electron_density_of_states_mass_mₑ": 0.31, "effective_density_of_conduction_states_at_300_K_per_cm3": 4.4e+18, "conduction_bottom_at": "Γ", "distance_to_the_next_conduction_band_eV": 0.55, "hole_mass_mₑ": 1.2, "hole_masses_by_direction_mₑ": {"along a": 0.5, "along c": 2.0, "along b": "over 50"}, "hole_mass_within_layers_mₑ": 0.8, "hole_density_of_states_mass_mₑ": 2.7, "effective_density_of_valence_states_at_300_K_per_cm3": 1.1e+20, "valence_top_at": "Γ", "distance_to_the_next_valence_band_eV": 0.14}, "structure": {"cell": {"a": 3.826, "b": 7.791, "c": 5.504}, "sites": [["Ga", "2a", 0, 0.1212, 0], ["Se", "2a", 0, 0.8537, 0.2255], ["Br", "2a", 0, 0.3641, 0.2357]], "relaxed_in": "r²SCAN+rVV10", "starting_structure": "a calculated one from the Alexandria database"}, "ground_state": {"method": "r²SCAN+rVV10", "program": "our DFT code", "energy_above_hull_meV_per_atom": 0, "magnetic_order": "none"}, "repeats": [{"of": "a calculation of effective masses", "report": ["Carrier masses, on the structure that our DFT code relaxed, by BoltzTraP2 on VASP's bands in r²SCAN+rVV10 without spin–orbit coupling, whose gap is 2.59 eV. They are averaged over the carriers in all of a band edge's valleys at 300 K, with one relaxation time.", "Electrons, whose edge lies at Γ: 0.21 mₑ along a, 0.38 along c and 0.45 along b, with a harmonic mean of 0.31. Within the layers the mass runs from 0.21 mₑ along a to 0.38 along c, with a harmonic mean of 0.27. Their density-of-states mass, with all bands and valleys, is 0.31 mₑ. At the edge's own wavevector, the next band lies 0.69 eV higher. Among the states within 0.1 eV of the edge, that vertical distance falls to about 0.56 eV.", "Holes, whose edge lies at Γ: 0.50 mₑ along a, 2.01 along c and 140 along b, with a harmonic mean of 1.20. Within the layers the mass runs from 0.50 mₑ along a to 2.01 along c, with a harmonic mean of 0.80. Their density-of-states mass, with all bands and valleys, is 2.64 mₑ. At the edge's own wavevector, the next band lies 0.20 eV lower. Among the states within 0.1 eV of the edge, that vertical distance falls to about 0.14 eV.", "A mass over 50 mₑ is only rough, and the interpolation's noise can make it far too light.", "Each run chooses its own uniform k-mesh, which here has 320 points, so part of any difference from another run may be the mesh's."], "run_times": {"this_calculation": ["BoltzTraP2, band interpolation and Boltzmann transport (6 atoms, 6 bands, 696 irreducible k-points): 26 s on 4 vCPUs (AMD EPYC)."]}}], "notes_on_the_results": {"notes": ["Holes, whose edge lies at Γ: 0.50 mₑ along a, 2.01 along c and 140 along b, with a harmonic mean of 1.20. Within the layers the mass runs from 0.50 mₑ along a to 2.01 along c, with a harmonic mean of 0.80. Their density-of-states mass, with all bands and valleys, is 2.66 mₑ. At the edge's own wavevector, the next band lies 0.20 eV lower. Among the states within 0.1 eV of the edge, that vertical distance falls to about 0.14 eV."]}, "run_times": {"this_property": ["Our DFT code, r²SCAN+rVV10 single point with band energies, 2 runs (6 atoms, 48 k-points): 12 s (bands at 1 k-point) and 13 s (bands at 69 k-points) on 4 vCPUs (Intel Xeon).", "Our DFT code, r²SCAN+rVV10 single point with band energies, 5 runs (6 atoms, 48 k-points): from 7 s (bands at 171 k-points) to 11 s (bands at 320 k-points) on 16 vCPUs (Intel Xeon), summing to 46 s.", "BoltzTraP2, band interpolation and Boltzmann transport (6 atoms, 6 bands, 696 irreducible k-points): 27 s on 4 vCPUs (AMD EPYC).", "Together these used 16 vCPU-minutes."]}}